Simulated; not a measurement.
{"property": "core-level binding energies and their shifts (XPS)", "surface": "bare Ru(0001)", "species": "BuNH2 (butylamine), adsorbed whole. Its N is bonded to 1 Ru of the surface.", "structure_from": "r²SCAN+rVV10 in our DFT code relaxed it, after a search with a learned potential. It's the lowest structure found in which the adsorbate stays whole, and its reactions, which may lead lower, weren't searched for. In that functional it lies at -1.85 eV from the clean slab and the free adsorbate.", "series": ["Core levels after adsorption of ammonia and the primary amines, RNH2, on bare Ru(0001), changing the group R", "Core levels after adsorption of butyl compounds, BuX, on bare Ru(0001), changing the head group X", "Core levels after adsorption of BuNH2 on the close-packed faces of bare metals, changing the metal", "Core levels after adsorption of BuNH2 on the metals, nitrides and oxides that meet in selective deposition, changing the surface", "Core levels after adsorption of BuNH2 on Ru(0001), changing how the surface is ended"], "slab": "The slab was cut from the bulk crystal, with 4 atomic layers. The lowest 2 are held at the bulk's places. Here its cell has 64 Ru, 4 C, N and 11 H in all, on 1.01 nm², which makes 0.99 of the added species per nm².", "definition": "A binding energy is the energy that takes one electron out of that atom's core shell, with the other electrons relaxed and the nuclei held, as in the main line of an X-ray photoelectron spectrum (XPS). It counts from the Fermi level. For a shift from a gas, the clean face's work function is added. A shift is this line less the other, so that a positive one is a higher binding energy. Its initial-state part is the change in the depth of the shell's Kohn–Sham level without a hole, and its final-state part is the rest, which is negative where the hole is better screened. Satellites, multiplets and vibrations are left out.", "method": "Plane-wave PAW DFT in VASP 6.6.1, in r²SCAN, RPBE and PBEsol, all on that one structure, with a cutoff of 450 eV, real-space projectors, Gaussian smearing of 0.15 eV, a shifted 3×3 mesh, and the Coulomb kernel cut off across the vacuum. The PAW files are Ru, C, N_GW and H. Each energy is the difference of two self-consistent total energies, with and without the hole (ΔSCF). The hole is spherical and has no spin, and the rest of the core is frozen. The runs have no spin. The electron goes to the Fermi level. Our own classical correction, for a charge and its mirror image with the calculated dipole, takes out the repulsion of the hole's periodic images. Charges are Bader's, from critic2, and count the hole's own. They're only a rough guide to a shift, since a hole makes its atom's basin swell, and the border between two atoms of one element moves easily. So a species' gain of Bader electrons overstates what the hole draws from the slab, most of all where its atom is bonded to the surface. A bond here is a distance within about 0.4 Å of the sum of two covalent radii.", "scale": "The calculation gives only differences, so each functional is made to match one measured line of each element, which no shift depends on: N 1s at 405.52 eV in NH3 gas (as given by Jana and Herbert, 2023); C 1s at 290.84 eV in CH4 gas (as given by Wang and Chong, 2025); Ru 3d5/2 at 280 eV from the Fermi level in ruthenium (as given by the X-Ray Data Booklet).", "known_errors": "Our lab check was on faces of metals, clean and with atoms or small molecules. r²SCAN missed 19 measured shifts of the substrate's own top atoms by 0.07 eV on average, or 20% of their mean size (RPBE by 0.06 eV and PBEsol by 0.06 eV), and by 0.1 at most, and had the right sign in 15 of the 15 of 0.2 eV or more. It missed 34 binding energies by 0.20 eV on average, or 0.05% (RPBE by 0.26 eV and PBEsol by 0.27 eV), and by 0.7 at most. In a change of those from one species or surface to another it missed by 0.29 eV, or 23% of the changes' mean size. That met our own marks. It had no case like this one, with such a species on this sort of substrate, so these values' errors may be larger. On the molecules by which we chose the PAW files, r²SCAN's shifts differed on average from those of all-electron PySCF, whose whole core relaxes, by 0.04 eV for N (1%; 8 molecules; 0.02 eV in the final-state part alone), 0.05 eV for C (1%; 10 molecules; 0.03 eV in the final-state part alone) and 0.34 eV for Ru (5%; 3 molecules; 0.07 eV in the final-state part alone). In tests on Al, Cu or Ru, a line moved by 0.02 eV on average and 0.07 at most with the holes twice as far apart, at the same coverage (6 holes, in PBEsol); by 0.01 eV on average and 0.02 at most with a finer k-mesh (6 holes, in PBEsol); by 0.04 eV on average and 0.14 at most with a cutoff of 600 eV and exact projectors (6 holes, in r²SCAN). At the top of a tall species the holes' distance moved one by 0.11 eV. No thicker slab of a metal was tested. No shift of a surface species from a free molecule was checked against measurements, and such a one also has the error of the face's vacuum level. The lines are for this coverage, and include the field of the species in the other cells. In three PBEsol tests outside metals, a quarter of the coverage moved a line by 0.14 to 0.37 eV, or 14 to 27% of the species' change to the vacuum level. A line also depends on its structure: bonds 0.02 Å shorter moved one molecule's Hf 4f by 0.22 eV.", "substrate": {"about": "Its own lines are of a hole in a supercell of 96 atoms of the bulk crystal, at the slab's calculated lattice. The scales' crystals have lattices of their own, so even a pure metal's line can differ a little from the one that sets its scale.", "binding_energy_eV": {"Ru 3d5/2": {"r²SCAN": 279.99, "RPBE": 280.0, "PBEsol": 279.99}}, "clean_face's_work_function_eV": {"r²SCAN": 5.05, "RPBE": 4.87, "PBEsol": 5.17}, "work_function_with_the_species_in_r²SCAN_eV": 3.79}, "lines": [{"line": "N 1s", "atom": "N1", "which_is": "N in BuNH2, bonded to 2 H and C, and to Ru of the surface", "atoms_like_it_with_itself": 1, "bond_lengths_ang": {"H": [1.02, 1.02], "C": [1.48], "surface Ru": [2.21]}, "height_over_the_clean_face's_outermost_heavy_atom_ang": 2.3, "binding_energy_eV": {"r²SCAN": 399.73, "RPBE": 399.72, "PBEsol": 399.71}, "shifts": [{"from": "free BuNH2's N bonded to 2 H and C", "eV": {"r²SCAN": 0.02, "RPBE": -0.12, "PBEsol": 0.08}, "initial-state_part_in_r²SCAN_eV": 3.15, "final-state_part_in_r²SCAN_eV": -3.13}], "in_r²SCAN": {"bader_charge_without_and_with_the_hole_e": [-1.17, -1.28], "species'_gain_of_bader_electrons_with_the_hole": 0.5, "correction_for_the_hole's_images_already_included_eV": -0.02}}, {"line": "C 1s", "atom": "C2", "which_is": "C in BuNH2, bonded to 2 H, N and C", "atoms_like_it_with_itself": 1, "bond_lengths_ang": {"H": [1.1, 1.1], "N": [1.48], "C": [1.51]}, "height_over_the_clean_face's_outermost_heavy_atom_ang": 3.1, "binding_energy_eV": {"r²SCAN": 285.92, "RPBE": 285.88, "PBEsol": 285.81}, "shifts": [{"from": "free BuNH2's C bonded to 2 H, N and C", "eV": {"r²SCAN": -0.29, "RPBE": -0.46, "PBEsol": -0.32}, "initial-state_part_in_r²SCAN_eV": 1.99, "final-state_part_in_r²SCAN_eV": -2.28}], "in_r²SCAN": {"bader_charge_without_and_with_the_hole_e": [0.33, -0.77], "species'_gain_of_bader_electrons_with_the_hole": 0.44, "correction_for_the_hole's_images_already_included_eV": -0.06}}, {"line": "C 1s", "atom": "C3", "which_is": "C in BuNH2, bonded to 2 H and 2 C", "atoms_like_it_with_itself": 2, "bond_lengths_ang": {"H": [1.1, 1.11], "C": [1.52, 1.52]}, "height_over_the_clean_face's_outermost_heavy_atom_ang": 3.4, "binding_energy_eV": {"r²SCAN": 284.82, "RPBE": 284.8, "PBEsol": 284.72}, "shifts": [{"from": "free BuNH2's C bonded to 2 H and 2 C (the one at 290.58 eV in r²SCAN, 1.52 and 1.52 Å from its heavy neighbours)", "eV": {"RPBE": -0.86, "PBEsol": -0.75}, "initial-state_part_in_r²SCAN_eV": 1.5, "final-state_part_in_r²SCAN_eV": -2.21}], "in_r²SCAN": {"bader_charge_without_and_with_the_hole_e": [0.08, -1.08], "species'_gain_of_bader_electrons_with_the_hole": 0.39, "range_of_the_like_atoms'_initial-state_shifts_from_this_one_eV": [0.0, 0.2], "correction_for_the_hole's_images_already_included_eV": -0.09}}, {"line": "C 1s", "atom": "C4", "which_is": "C in BuNH2, bonded to 3 H and C", "atoms_like_it_with_itself": 1, "bond_lengths_ang": {"H": [1.09, 1.09, 1.1], "C": [1.52]}, "height_over_the_clean_face's_outermost_heavy_atom_ang": 3.5, "binding_energy_eV": {"r²SCAN": 284.57, "RPBE": 284.57, "PBEsol": 284.44}, "shifts": [{"from": "free BuNH2's C bonded to 3 H and C", "eV": {"r²SCAN": -0.93, "RPBE": -1.07, "PBEsol": -0.97}, "initial-state_part_in_r²SCAN_eV": 1.21, "final-state_part_in_r²SCAN_eV": -2.14}], "in_r²SCAN": {"bader_charge_without_and_with_the_hole_e": [0.04, -1.14], "species'_gain_of_bader_electrons_with_the_hole": 0.35, "correction_for_the_hole's_images_already_included_eV": -0.11}}, {"line": "Ru 3d5/2", "atom": "Ru5", "which_is": "surface Ru bonded to 9 Ru, and to N of the species", "atoms_like_it_with_itself": 1, "bond_lengths_ang": {"Ru": "2.62 to 2.73", "species N": [2.21]}, "height_over_the_clean_face's_outermost_heavy_atom_ang": 0.1, "binding_energy_eV": {"r²SCAN": 279.83, "RPBE": 279.83, "PBEsol": 279.86}, "shifts": [{"from": "the substrate's own line", "eV": {"r²SCAN": -0.16, "RPBE": -0.16, "PBEsol": -0.14}, "initial-state_part_in_r²SCAN_eV": -0.14, "final-state_part_in_r²SCAN_eV": -0.02}], "in_r²SCAN": {"bader_charge_without_and_with_the_hole_e": [0.11, -0.18], "correction_for_the_hole's_images_already_included_eV": 0.0}}], "agreement_of_the_functionals": {"shifts_whose_sign_they_agree_on": 4, "shifts_whose_sign_they_disagree_on": 0, "other_shifts_within_0.1_eV_of_zero_in_one_or_more": 1, "their_mean_span": "0.14 eV, or 32% of the shifts' mean size"}, "clean_face's_top_atoms'_binding_energies_in_r²SCAN_eV": ["Ru bonded to 9 Ru, 0.0 Å deep: 279.65", "Ru bonded to 12 Ru, 2.0 Å deep: 280.16"], "structure": {"about": "In Å, with z along the outward normal. The atoms with lines are numbered, and the rest of the species and the slab's nearest atoms follow.", "cell_ang": [[10.788, 0.0, 0.0], [-5.394, 9.343, 0.0], [0.0, 0.0, 21.0]], "atoms": ["N1 0.00 0.00 0.00", "C2 1.03 0.60 0.88", "C3 2.22 -1.66 1.11", "C4 3.57 -2.34 1.24", "Ru5 0.15 0.00 -2.20", "C 2.33 -0.17 0.86", "H 4.18 -2.14 0.35", "H 4.13 -1.95 2.10", "H 3.48 -3.42 1.33", "H 1.67 -2.14 0.28", "H 1.61 -1.85 2.01", "H 2.86 -0.01 -0.11", "H 3.01 0.29 1.60", "H 0.64 0.62 1.91", "H 1.19 1.63 0.56", "H -0.88 0.49 0.14", "H -0.17 -0.97 0.27", "Ru 2.86 0.00 -2.27", "Ru 1.50 -2.37 -2.27", "Ru -1.19 0.77 -4.31", "Ru 1.50 0.78 -4.31", "Ru 4.20 -2.34 -2.26", "Ru 0.15 -1.56 -4.31", "Ru -1.22 2.36 -2.27", "Ru 1.50 2.36 -2.27", "Ru -2.58 0.00 -2.28", "Ru -1.22 -2.37 -2.27", "Ru -5.24 0.00 -2.27", "Ru 4.19 2.34 -2.27"]}, "run_times": ["the ground state of a slab in VASP, in PBEsol and then RPBE and then r²SCAN (80 atoms): 1,415 s on 16 vCPUs (AMD EPYC).", "a core hole of a slab in VASP, in PBEsol and then RPBE and then r²SCAN, 5 runs (80 atoms): 1,186 to 2,601 s each on 16 vCPUs (AMD EPYC)."]}